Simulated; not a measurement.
{"material": "amorphous Fe₅₇B₂₀Nb₁₃Co₁₀", "nominal_atomic_percent": {"B": 20.0, "Co": 10.0, "Fe": 57.0, "Nb": 13.0}, "how_its_cells_were_made": "The learned potential PET-OMat-S 1.0 cooled 4 melts of about 100 atoms (starting temperature 3100 K) at 85 to 86 K/ps, with its pressure corrected to DFT's, to 45% of their starting temperature, and then to 300 K in a few ps. VASP, in r²SCAN at one k-point, with collinear spin from a ferromagnetic start, then relaxed each glass's atoms and volume at 0 K. So fast a quench leaves more disorder than a real glass has, and the composition may really crystallise or unmix.", "cell": "Number 4 of 4. One cell's values scatter about the glass's.", "atoms_in_the_cell": {"B": 21, "Co": 10, "Fe": 58, "Nb": 13}, "structure": {"method": "A learned potential's quench, relaxed in r²SCAN by VASP.", "cubic_cell_side_angstrom": 10.458, "positions_angstrom": {"B": [[8.3, 2.27, 4.04], [1.75, 10.13, 9.51], [3.09, 3.08, 2.61], [5.56, 9.07, 10.16], [1.04, 7.55, 4.56], [4.36, 9.19, 5.66], [3.83, 5.21, 9.44], [5.97, 4.86, 6.72], [0.62, 8.93, 5.52], [0.07, 7.28, 8.71], [7.47, 8.88, 6.92], [9.94, 0.31, 7.71], [10.24, 10.16, 4.56], [2.64, 6.01, 10.4], [7.6, 10.31, 5.93], [7.95, 0.21, 1.66], [4.43, 1.65, 0.05], [6.81, 2.19, 8.28], [3.7, 9.53, 2.13], [4.56, 6.71, 2.67], [6.7, 9.92, 2.78]], "Co": [[0.09, 7.24, 6.57], [7.5, 9.67, 10.36], [9.18, 3.93, 4.89], [9.58, 8.12, 4.13], [2.36, 1.63, 4.14], [1.98, 5.26, 6.29], [9.3, 9.39, 6.25], [9.11, 1.82, 2.06], [0.7, 7.53, 2.31], [6.77, 1.58, 2.85]], "Fe": [[5.35, 2.71, 6.75], [4.73, 5.73, 0.76], [5.45, 8.38, 1.8], [10.23, 4.01, 2.85], [2.99, 7.53, 1.6], [1.33, 1.29, 8.12], [6.98, 7.33, 0.18], [5.57, 6.36, 4.46], [4.07, 8.26, 3.92], [1.91, 3.92, 4.16], [7.87, 0.39, 7.98], [6.31, 8.31, 8.43], [3.79, 1.81, 8.42], [9.85, 8.28, 0.29], [9.61, 3.84, 10.45], [2.13, 6.63, 8.18], [3.71, 9.85, 0.05], [5.9, 5.84, 8.79], [9.17, 1.32, 5.93], [6.5, 1.33, 5.2], [5.74, 10.1, 6.83], [7.13, 4.83, 0.27], [0.46, 3.09, 6.18], [1.66, 9.85, 1.16], [8.88, 8.68, 8.53], [7.96, 3.81, 2.34], [3.67, 0.68, 5.91], [3.3, 3.56, 0.49], [3.98, 4.55, 7.6], [4.85, 0.03, 3.74], [2.45, 8.16, 5.98], [1.75, 8.1, 10.01], [0.17, 5.72, 4.67], [0.53, 5.95, 10.2], [2.8, 2.81, 6.38], [6.54, 5.94, 2.33], [10.07, 10.03, 2.32], [8.28, 6.13, 3.97], [7.58, 4.14, 8.54], [4.48, 2.48, 4.2], [8.62, 6.3, 9.32], [5.66, 0.27, 1.18], [0.8, 9.12, 7.92], [5.69, 0.53, 9.13], [7.8, 3.12, 6.52], [3.54, 1.16, 1.93], [0.02, 1.71, 4.0], [8.13, 8.43, 2.19], [4.13, 4.64, 5.33], [9.43, 2.42, 8.29], [2.65, 6.42, 4.0], [2.33, 1.46, 10.23], [1.7, 5.11, 1.72], [8.36, 0.06, 3.92], [4.09, 4.8, 3.0], [5.28, 3.44, 9.44], [1.15, 0.42, 6.02], [4.23, 7.49, 9.64]], "Nb": [[10.01, 0.45, 10.12], [3.44, 9.45, 7.96], [7.75, 6.43, 6.52], [1.7, 3.88, 8.98], [7.58, 2.03, 0.0], [6.73, 8.57, 4.7], [1.89, 9.63, 3.65], [5.48, 3.2, 1.66], [10.01, 4.99, 7.63], [1.12, 2.11, 1.73], [9.2, 6.06, 1.57], [6.56, 4.03, 4.47], [4.62, 7.0, 6.66]]}}, "density": {"method": "The volume that VASP's r²SCAN gave after the learned potential's quench.", "known_error": "Against 31 measured amorphous metals it was 3% high on average, and its root-mean-square error in a change was 9%.", "g_per_cm3": 7.64}}